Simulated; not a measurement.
{"formula": "Y2CoInC", "space_group": "P4/mmm", "property": "Bader charges", "method": {"name": "r²SCAN, with Bader's analysis of the density", "program": "our DFT code", "known_error": "In our tests on over 100 crystals, our DFT code's and VASP's mean charges of an element differed by 0.01 e in the median, and by about 0.3 e at most, in perchlorates, where our DFT code's match a calculation with all the electrons."}, "notes": ["A Bader charge is not an oxidation state: in a salt it's usually smaller, and in an alloy it also counts how the atoms share the space.", "Our own script averages the atoms' charges, and gives any maximum of the density on a bond between two like atoms of a non-metal or metalloid to those atoms.", "Electrons between the atoms, as in an electride, count as an atom's unless the density has a maximum there.", "The remaining notes are on the crystal's structure and ground state.", "r²SCAN puts the magnetic metals Cr, Fe and Co too low in energy beside many of their compounds, so one that has been made can seem unstable, most of all where that element is among its competing phases.", "r²SCAN can give a metal moments that are too large, or that the real one lacks, and can choose the wrong order."], "structure": {"cell": {"a": 5.114, "c": 3.715}, "sites": [["Y", "2e", 0, 0.5, 0.5], ["Co", "1a", 0, 0, 0], ["In", "1c", 0.5, 0.5, 0], ["C", "1b", 0, 0, 0.5]], "relaxed_in": "r²SCAN", "starting_structure": "a calculated one from the Alexandria database"}, "values": {"mean_charges_e": {"Y": 1.63, "Co": -0.06, "In": -1.49, "C": -1.73}, "mean_basin_volumes_Å3": {"Y": 16.0, "Co": 17.2, "In": 33.1, "C": 14.8}}, "ground_state": {"method": "r²SCAN", "program": "our DFT code", "energy_above_hull_meV_per_atom": 89, "magnetic_order": "antiferromagnetic"}, "run_times": {"this_property": ["Our DFT code, r²SCAN single point with Bader charges (10 atoms, 512 k-points, spin-polarised): 32 s on 16 vCPUs (AMD EPYC)."]}}